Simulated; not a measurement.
{"series": "H beside Sn on the Ga site of amorphous InGaZnO₄ in a stack of amorphous SiO₂ on amorphous InGaZnO₄, by its depth at interface 1, amorphous InGaZnO₄ under amorphous SiO₂", "what_changes": "its depth, and with it the local bonds and strain, which differ from site to site", "about": "These values are gathered from the members' own records, and the series may have further members that aren't given here. A pair of members is compared in the methods that have both. The methods disagree on it if two put it in opposite orders, each by more than any stated margin, and it's otherwise too close to tell if one is within that margin. Signs are counted likewise. A percentage is null where the mean size is within the margin. Agreement between methods doesn't show that they're right.", "quantities": [{"quantity": "the binding energy against the free atoms or radicals, in eV, with the Fermi level at mid-gap in amorphous InGaZnO₄", "methods_and_checks": ["Plane-wave PAW DFT, with waves that fade out about a cutoff of 510 eV and end at 561, the one k-point (¼, ¼, ¼) and 0.01 eV of Gaussian smearing. The meta-GGA r²SCAN and the screened hybrid HSE06 each relaxed all the atoms, at a fixed lattice. The learned potential PET-MAD proposed the forms. Each defect is in its lowest held charge, and a group such as OH is whole unless a note says otherwise. A layer's band edges are calculated apart, in the same functional on a k-mesh, and lined up by the potential at its inner atoms. They are the bulk material's, and lack a thin layer's confinement, though a monolayer's are those of the lone sheet. A crystal's have r²SCAN's shift from spin–orbit coupling, which nothing else has, and a glass's lie in the tails of its bands. Against 10 measured activation energies of H₂'s reaction with dangling bonds and of the H's loss, with zero-point terms, HSE06 was 0.35 eV off on average (16% of their size). That missed our marks, but beat predicting no change between like cases. The others' mean misses were: HISS 0.36 eV (17%), r²SCAN 0.39 eV (18%). At the Si and Ge of a channel, its barriers counted from H₂ in the gas were on average 0.33 eV too low (21%), and its energies to free an H atom 0.48 eV too high (18%). Some of the measured barriers count from H₂ dissolved in the oxide, which could move that first error by 0.1 eV (6%) either way. Those are all in Si, SiGe, SiC or SiO₂, and no other material's, passivant's or step's energy was checked. r²SCAN's anharmonic X–H stretches were on average 2.6% from 12 measured ones, some of them on free surfaces. That failed our check, as it did no better between like cases than predicting no change. Against 10 measured levels of dangling bonds at Si and SiC under SiO₂, HSE06 was 0.58 eV off on average (28% of the gap). That failed our check, as it did no better between like cases than predicting no change. On Si its +1/0 levels were on average 0.31 eV too low (28%), and its 0/−1 levels 0.13 eV too high (12%). On SiC those of a C adatom over a second-layer C, which may not be the measured centre, were 2.01 eV too high (62%). Against 46 measured levels of main-group defects in bulk crystals, placed in the middle of such stacks' channels, HSE06 gave a value for 43, and was 0.13 eV off on average (7% of the gap). That missed our marks, but beat predicting no change between like cases. Against 24 measured levels of transition metals placed likewise, HSE06 was 0.18 eV off on average (13% of the gap). That passed our check. Against 9 measured levels in insulators, which are less surely assigned, HSE06 gave a value for 7, and was 0.54 eV off on average (8% of the insulator's calculated gap), mostly too low. That missed our marks, but beat predicting no change between like cases. Against 36 measured valence offsets at insulators, HSE06 was 0.73 eV off on average (36% of their size), mostly too low. That missed our marks, but beat predicting no change between like cases. HSE06's isotropic hyperfine couplings were a median of 22% from 9 measured ones. That missed our marks, but beat predicting no change between like cases. For amorphous SiO₂ on amorphous InGaZnO₄, the HSE06 barrier for holes from amorphous InGaZnO₄ into amorphous SiO₂, as a mean over its interfaces, is 0.81 eV (51%) under one laboratory's measurement."], "members": [{"member": "at a depth of 0.2 Å (Ga1, which was bonded to five O)", "note": "At mid-gap HSE06 has the charge +1 when bare, and +2 with the passivant. With the passivant: In charge +2 the atoms ended in different forms in HSE06 and r²SCAN, so part of their difference is one of structure.", "HSE06": 3.98, "HISS": 4.16, "r²SCAN": 3.61}, {"member": "at a depth of 2.6 Å (Ga14, which was bonded to four O)", "note": "At mid-gap HSE06 has the charge +1 when bare, and +2 with the passivant.", "HSE06": 3.86, "HISS": 3.92, "r²SCAN": 3.52}, {"member": "at a depth of 6.3 Å (Ga7, which was bonded to five O)", "note": "At mid-gap HSE06 has the charge +1 when bare, and +2 with the passivant. With the passivant: In HSE06 the far atoms' potential fits the model of charge +2 poorly, so its correction is less sure.", "HSE06": 4.08, "HISS": 4.14, "r²SCAN": 3.8}], "agreement": {"margin": 0.05, "all methods": {"on_each_member's_sign": {"agree": 3, "disagree": 0}, "on_each_pair's_order": {"agree": 2, "disagree": 0, "too_close_to_tell": 1}}, "HISS against HSE06": {"on_each_member's_sign": {"agree": 3, "disagree": 0}, "on_each_pair's_order": {"agree": 2, "disagree": 0, "too_close_to_tell": 1}, "mean_difference": 0.1, "mean_absolute_difference_as_percent_of_the_mean_size": 2.5, "mean_absolute_difference_in_changes_between_members_as_percent_of_their_mean_size": 54.5}, "r²SCAN against HSE06": {"on_each_member's_sign": {"agree": 3, "disagree": 0}, "on_each_pair's_order": {"agree": 3, "disagree": 0}, "mean_difference": -0.33, "mean_absolute_difference_as_percent_of_the_mean_size": 8.3, "mean_absolute_difference_in_changes_between_members_as_percent_of_their_mean_size": 40.9}}}, {"quantity": "the energy that passivation takes up, in eV, with atoms exchanged with their elements and the Fermi level at mid-gap in amorphous InGaZnO₄"}]}